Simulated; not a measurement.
{"property": "binding energies and charge levels of a defect pair", "host": "zinc-blende InP", "formula": "InP", "space_group": "F-43m", "defect": "Cd on a site of In next to S on a site of P", "symbol": "Cd_In–S_P", "method": "The defects' values and the gaps are calculated by DFT, and not measured. The main ones are the hybrid HSE06's, with r²SCAN's beside them where those were obtained. The program is the DFT code, a plane-wave PAW code, at 420 eV, with one mean-value k-point in each supercell. In every functional the cell is held at r²SCAN's lattice, and the host's sites and the distances between them are r²SCAN's. At each charge r²SCAN relaxed many starts in the small cell (sites, bonds made or broken, spins and random moves), and the best of those in the main cell. HSE06 then relaxed the best few at the charges that might be stable, with further starts where a carrier might settle on one atom. In the main cell the lowest states' energies add r²SCAN's change from that k-point to a 2×2×2 mesh. Charged cells have Kumagai and Oba's correction (Phys. Rev. B 89, 195205), by our own code, with the static permittivity. Band edges are the perfect crystal's in the same functional, a hybrid's from a coarse mesh plus r²SCAN's change to a fine one, and they aren't shifted to the measured gap. As a check of the size, r²SCAN's lowest structures were relaxed again in the large cell. There is no spin–orbit coupling, dispersion term or vibrational energy. Each run's spin is collinear and fixed. Open shells with no net spin were tried only on dangling bonds in a covalent crystal, or where some moments had turned over by themselves. Holes on separate anions were mostly tried only with parallel spins, so their net spin is undecided.", "known_error": "Against 60 measured levels of pairs, most of them in Si and none a deep one in an oxide, this method's HSE06 missed by 0.09 eV on average and by at most 0.42, so close levels or spins may be in the wrong order, and 14 of the 60 came out metastable or at or beyond a band's edge. Against 18 measured binding energies HSE06 missed by 0.21 eV on average and by at most 0.74, nearly always binding too strongly. Other functionals' values weren't checked against measurements. Levels in wide-gap oxides and nitrides are probably less sure, since they move with the share of exact exchange. The large cell moved about 95% of r²SCAN's levels and bindings by 0.09 eV or less, though it tends to move a layered host's further. Searching 61 defects again, with three times the random moves, found a lower state in HSE06 for 5 of them, by 0.2 to 0.5 eV, and at 7 of 183 stable charges.", "definitions": "The two parts are nearest neighbours of their kinds of site, and an interstitial lies beside its partner or on an atom beside it. A binding energy is the separate parts' energy less the pair's, so it's positive where they attract. At a fixed charge the parts share it in the cheapest way that their counted states allow, which may leave a hole (h⁺) or an electron (e⁻) to the crystal. At a given Fermi level each has its own stable charge, and electrons come and go at that level. A neutral defect is the lowest of its neutral state and its charged ones with their carriers given to the crystal, at the band's edge or self-trapped. Each charge has the lowest sites, shape and spin that were found for it, so a level may join states on unlike sites. Levels are thermodynamic. Stable charges, structures and unlabelled values are HSE06's. A level at or just beyond an edge is of a localised state, and may lie inside the real gap, above all where HSE06's is too narrow. Another functional's values are for the same charges, from its own valence band, and may lie outside its own gap. They're left out where no such state was obtained in it, or its lowest isn't counted. A state isn't counted if a carrier has over 30% of its weight spread on the far half of the atoms, so shallow, hydrogen-like levels are missing, and such a donor or acceptor shows as charged across the gap. Nor is one in which the host breaks down at an extreme charge, by joining its anions with more holes than the parts bring or by further atoms leaving their sites, though most that have a milder charge's shape do count, as do most pairs with v_O at +2. Such states weren't searched in full. A state's energy is its cell's less the perfect cell's, with its electrons exchanged at the valence band's top and no reservoir for its atoms. Its nearest atoms are in Å from its middle. An atom's moment is the spin in its share of the cell, which can be a neighbour's dangling bond's. A small v is a vacancy.", "notes_with_values_in_HSE06_unless_they_name_another_method": [], "band_gap_eV": {"HSE06": 1.35, "r2SCAN": 1.03}, "binding_energies": {"at_fixed_charge": [{"reaction": "Cd_In(-1) + S_P(+1) → Cd_In–S_P(0)", "binding_eV": {"HSE06": 0.53, "r2SCAN": 0.51, "r2SCAN_in_the_large_cell": 0.51}}], "by_fermi_level_in_HSE06": [{"fermi_level": "the valence band's top", "reaction": "Cd_In(-1) + S_P(+1) → Cd_In–S_P(0)", "binding_eV": {"HSE06": 0.53}}, {"fermi_level": "mid-gap", "reaction": "Cd_In(-1) + S_P(+1) → Cd_In–S_P(0)", "binding_eV": {"HSE06": 0.53}}, {"fermi_level": "the conduction band's bottom", "reaction": "Cd_In(-1) + S_P(+1) → Cd_In–S_P(0)", "binding_eV": {"HSE06": 0.53}}], "between_neutral_defects_in_HSE06": {"binding_eV": {"HSE06": 1.88}, "with_their_carriers_in_the_crystal": ["Cd_In(-1)", "S_P(+1)"]}, "further_apart_in_r2SCAN": {"charge": 0, "about": "Some pairings beyond nearest neighbours, on the nearest pair's kinds of site, each relaxed once at its spin, with no search. A negative energy means that it's bound more strongly.", "pairings": [{"sites_apart_Å": 4.9, "energy_above_the_nearest_pair_eV": {"r2SCAN": 0.28}}]}}, "stable_charges_in_HSE06": [0], "charge_transition_levels": [], "parts_alone": {"Cd_In": {"stable_charges_in_HSE06": [-1], "charge_transition_levels": []}, "S_P": {"stable_charges_in_HSE06": [1], "charge_transition_levels": []}}, "states": [{"method": "HSE06, with r²SCAN's change to the finer mesh in its energy", "charge": 0, "stable_for_fermi_levels_eV": [0.0, 1.35], "net_spin_μB": 0, "structure": "One Cd lies on a 4-fold site of In, with 3 P at 2.54 Å and 1 S at 2.73 Å. One S lies on a 4-fold site of P, with 3 In at 2.60 Å and 1 Cd at 2.73 Å. Those two atoms are 2.73 Å apart.", "energy_eV": {"HSE06": -2803.249}, "of_which_Kumagai_Oba_correction_eV": 0, "nearest_atoms": ["Cd 0.79 0.79 -0.79", "S -0.79 -0.79 0.79", "P -0.76 2.21 -2.21", "P 2.21 -0.76 -2.21", "P 2.21 2.21 0.76", "In 0.76 -2.26 2.26", "In -2.26 0.77 2.26", "In -2.26 -2.26 -0.77"]}], "search": {"charges_tried": [-2, -1, 0, 1, 2], "r2SCAN_relaxations_in_the_small_cell": 269, "r2SCAN_relaxations_in_the_main_cell": 15, "HSE06_relaxations": 1}, "host_crystal": {"lattice": "relaxed in r²SCAN", "primitive_cell_Å": ["2.9536 -2.9536 0.0000", "-2.9536 0.0000 -2.9536", "2.9536 2.9536 0.0000"], "atoms_Å": ["In 0.0000 0.0000 0.0000", "P 1.4768 -1.4768 -1.4768"], "static_permittivity_in_r2SCAN_xx_yy_zz": [12.7, 12.7, 12.7], "supercells": {"small": {"atoms": 64, "nearest_image_Å": 11.8}, "main": {"atoms": 216, "nearest_image_Å": 17.7, "matrix": [[-3, -6, -3], [-3, 0, 3], [-3, 0, -3]], "k_point": [0.23, -0.23, -0.25]}, "large": {"atoms": 512, "nearest_image_Å": 23.6}}}, "run_times": ["search of many r²SCAN relaxations, four at a time, in the small cell, 9 runs (64 atoms): 795 to 2,749 s each on 16 vCPUs (AMD EPYC).", "r²SCAN relaxation, in the main cell, 17 runs: 4 to 15 s each on one H100.", "HSE06 band edges, in the primitive cell (2 atoms): 10 s on 32 vCPUs (AMD EPYC).", "r²SCAN band edges, in the primitive cell, 2 runs (2 atoms): 5 to 24 s each on 32 vCPUs (AMD EPYC).", "HSE06 relaxation, in the main cell, 2 runs: 12 to 14 s each on one H100.", "r²SCAN single point, in the main cell on 2×2×2 k-points, 9 runs: 8 to 9 s each on one H100.", "r²SCAN single point, in the main cell: 4 s on one H100.", "r²SCAN relaxation, in the large cell, 2 runs: 12 to 16 s each on one H100."]}